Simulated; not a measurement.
{"formula": "Ni14GeSb", "space_group": "P4/mmm", "property": "electric field gradients and quadrupole couplings", "method": {"name": "r²SCAN", "program": "our DFT code", "known_error": "In our tests on 74 crystals, none a known magnet or with a U, 83 quadrupole couplings lay typically 10% from the measured ones, but small ones can be far off, and in four salts with nearly degenerate d orbitals Fe's Mössbauer splittings were mostly 1.6 to 3 times too large."}, "notes": ["The gradients are for atoms at rest. Vzz is the tensor's principal value of largest size. A coupling is the size of eQVzz/h, for the isotope's tabulated quadrupole moment Q (Stone, IAEA, INDC(NDS)-0833, 2021). A site's number counts its element's sites in the structure's order.", "Spin–orbit coupling is left out, which can move the gradients at and beside Sb. In our tests it moved some heavy elements' by next to nothing, and Bi's in Bi₂Se₃ by over half.", "The gradients are those of the magnetic state, whose order, uneven filling of the orbitals or slight distortion can give a site a gradient or an asymmetry that the structure's symmetry forbids. Where it makes a site's atoms differ, the largest is given. An NQR line leaves out the hyperfine field of that order, which would split it.", "The remaining notes are on the crystal's structure and ground state.", "r²SCAN can give a metal moments that are too large, or that the real one lacks, and can choose the wrong order."], "caution": "Some of these results are doubtful; see the notes after them.", "structure": {"cell": {"a": 5.045, "c": 7.053}, "sites": [["Ni", "1a", 0, 0, 0], ["Ni", "1c", 0.5, 0.5, 0], ["Ni", "2e", 0, 0.5, 0.5], ["Ni", "2f", 0, 0.5, 0], ["Ni", "8r", 0.2459, 0.2459, 0.2387], ["Ge", "1b", 0, 0, 0.5], ["Sb", "1d", 0.5, 0.5, 0.5]], "relaxed_in": "r²SCAN", "starting_structure": "a calculated one from the Alexandria database"}, "values": {"sites": {"Ni1": {"Vzz_1e21_V_per_m2": 1.72, "asymmetry": 0.0, "isotope": "61Ni", "quadrupole_coupling_size_MHz": 6.74, "highest_NQR_line_MHz": 3.37}, "Ni2": {"Vzz_1e21_V_per_m2": 3.56, "asymmetry": 0.0, "isotope": "61Ni", "quadrupole_coupling_size_MHz": 13.9, "highest_NQR_line_MHz": 6.97}, "Ni3": {"Vzz_1e21_V_per_m2": -4.98, "asymmetry": 0.21, "isotope": "61Ni", "quadrupole_coupling_size_MHz": 19.5, "highest_NQR_line_MHz": 9.83}, "Ni4": {"Vzz_1e21_V_per_m2": 2.01, "asymmetry": 0.17, "isotope": "61Ni", "quadrupole_coupling_size_MHz": 7.87, "highest_NQR_line_MHz": 3.95}, "Ni5": {"Vzz_1e21_V_per_m2": 1.62, "asymmetry": 0.8, "isotope": "61Ni", "quadrupole_coupling_size_MHz": 6.34, "highest_NQR_line_MHz": 3.49}, "Ge": {"Vzz_1e21_V_per_m2": 0.53, "asymmetry": 0.0, "isotope": "73Ge", "quadrupole_coupling_size_MHz": 2.53, "highest_NQR_line_MHz": 0.422}, "Sb": {"Vzz_1e21_V_per_m2": 3.99, "asymmetry": 0.0, "Vzz_axis": "along c", "isotope": "121Sb", "quadrupole_coupling_size_MHz": 52.4, "highest_NQR_line_MHz": 15.7}}}, "ground_state": {"method": "r²SCAN", "program": "our DFT code", "energy_above_hull_meV_per_atom": 53, "magnetic_order": "antiferromagnetic", "kind_of_order_is_decided_in_this_method": false}, "notes_on_the_results": {"notes": ["By Löwdin's projections, Sb's p orbital along the axis of Vzz holds 1.22 electrons, and the two across it 1.21 each on average. These counts move charge from anions to cations, so they compare only between sites with like neighbours, and to about 0.03 electron. In our tests an imbalance of under 0.2 electron followed the gradient poorly.", "The gradient at Ni1, Ni2, Ni3, Ni4 and Ni5 is less sure than the known error says. In our repeats of gradients over 0.3 × 10²¹ V/m² that passed our other checks, our DFT code's and VASP's sizes differed by over a quarter at 17 of 48 sites of Ni and 12 of 44 of Ir, against 4% of all others.", "At Ni1, Ni2, Ni3, Ni4, Ni5 and Ge, a coarser mesh of k-points may change the gradient by up to a quarter, or by 0.04 × 10²¹ V/m² where it is small.", "The remaining notes are on the crystal's structure and ground state.", "The magnetic order is undecided, since the lowest states are too close to rank with confidence."]}, "run_times": {"this_property": ["Our DFT code, r²SCAN single point with electric field gradients, 2 runs (32 atoms, spin-polarised): 73 s (128 k-points) and 2.2 min (300 k-points) on 16 vCPUs (Intel Xeon).", "Our DFT code, r²SCAN single point (32 atoms, 588 k-points, spin-polarised): 4.3 min on 16 vCPUs (Intel Xeon).", "Together these used 2.0 vCPU-hours."]}}